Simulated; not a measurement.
{"property": "core-level binding energies and their shifts (XPS)", "surface": "β-Si₃N₄(0001) with 6.0 F and 6.0 NH per nm²", "species": "HfBr4 (hafnium tetrabromide), adsorbed whole. Its Hf is bonded to 1 F of the surface.", "structure_from": "r²SCAN+rVV10 in our DFT code relaxed it, after a search with a learned potential. It's the lowest structure found in which the adsorbate stays whole, and its reactions, which may lead lower, weren't searched for. In that functional it lies at -0.64 eV from the clean slab and the free adsorbate.", "series": ["Core levels after adsorption of compounds of Hf on β-Si₃N₄(0001) with 6.0 F and 6.0 NH per nm², changing the ligands"], "slab": "The slab was cut from the bulk crystal, with five atomic planes. Its lowest layers are held at the bulk's places, and their cut bonds are capped with H. Its top was annealed with the learned potential PET-MAD-S 1.6, and r²SCAN+rVV10 then chose among several forms. Here its cell has 45 Si, 60 N, 27 H, 9 F, Hf and 4 Br in all, on 1.50 nm², which makes 0.67 of the added species per nm². The crystal's own narrow channels run straight through the slab, to its held back. Its lowest empty level lies at its back.", "definition": "A binding energy is the energy that takes one electron out of that atom's core shell, with the other electrons relaxed and the nuclei held, as in the main line of an X-ray photoelectron spectrum (XPS). It counts from the clean face's vacuum level, with the substrate's own lines held where they are on the clean face, as spectra are aligned in practice. A measured spectrum counts from the sample's Fermi level, and so lies several eV lower, so it's the distances between the lines here, the substrate's included, that compare with one. A shift is this line less the other, so that a positive one is a higher binding energy. Its initial-state part is the change in the depth of the shell's Kohn–Sham level without a hole, and its final-state part is the rest, which is negative where the hole is better screened. Satellites, multiplets and vibrations are left out.", "method": "Plane-wave PAW DFT in VASP 6.6.1, in r²SCAN, HSE06 and PBEsol, all on that one structure, with a cutoff of 450 eV, real-space projectors, Gaussian smearing of 0.05 eV, the Γ point, and the Coulomb kernel cut off across the vacuum. The PAW files are Si_GW, N_GW, H, F, Hf_sv_GW and Br_GW. Each energy is the difference of two self-consistent total energies, with and without the hole (ΔSCF). The hole is spherical and has no spin, and the rest of the core is frozen. The runs have no spin. The electron leaves the slab. Our own classical correction turns the thin slab, with a hole in every cell, into a thick solid with one hole. It treats the hole as a charge in a layered dielectric (after Komsa and Pasquarello, Phys. Rev. Lett. 110, 095505, 2013), whose permittivity is the slab's own answer to a field in r²SCAN. With a hole the bands' fillings are held, with few or no empty bands, so VASP's warnings of too few bands and of their order are expected. The energy is minimised until a step gains under 3 meV, or for at most 16 steps (twice, if those still gain over 30), in PBEsol from the ground state's orbitals, and then in each other functional from the last one's. That aims at the state which grows out of the ground state, though where the hole pulls an empty level down, electrons can drift into it. Charges are Bader's, from critic2, and count the hole's own. They're only a rough guide to a shift, since a hole makes its atom's basin swell, and the border between two atoms of one element moves easily. So a species' gain of Bader electrons overstates what the hole draws from the slab, most of all where its atom is bonded to the surface. A bond here is a distance within about 0.4 Å of the sum of two covalent radii.", "scale": "The calculation gives only differences, so each functional is made to match one measured line of each element, which no shift depends on: Hf 4f7/2 at 14.2 eV from the Fermi level in hafnium (as given by the X-Ray Data Booklet), with HSE06 made to match r²SCAN on HfCl4 gas instead; Br 3d5/2 at 77.36 eV in HBr gas (as given by Beach, 1985); F 1s at 694.31 eV in HF gas (as given by Beach, 1985); N 1s at 405.52 eV in NH3 gas (as given by Jana and Herbert, 2023); Si 2p3/2 at 107.1 eV in SiH4 gas (our estimate from the 107.3 eV that Ozaki et al., 2016 give for Si 2p, which we take for the doublet's centre). ", "known_errors": "Our lab check was on OH, water and small molecules on oxides, half of them on TiO₂. r²SCAN missed 14 measured shifts between two lines of one element in one sample by 0.30 eV on average, or 11% of their mean size (HSE06 by 0.31 eV and PBEsol by 0.29 eV), and by 1.1 at most, and had the right sign in 14 of the 14 of 0.2 eV or more. It missed 4 distances between lines of unlike elements by 0.34 eV on average, or 0.16% (HSE06 by 0.26 eV and PBEsol by 0.53 eV), and by 0.5 at most. That met our own marks. It had no case like this one, with such a species on this sort of substrate, so these values' errors may be larger. A transition metal's own line in a compound is less sure: r²SCAN missed 6 measured shifts of Ti, Cr, Fe and Co between gases by 0.45 eV on average, or 18% (HSE06 by 0.30 eV). The scale of Hf is set in a metallic crystal, and carries over to other materials less well. On such scales r²SCAN's binding energies of gases were off from measurements by -0.1 to +0.1 eV for Sn, -1.2 to -0.3 eV for Ti, -1.1 to -0.3 eV for Cr, +0.3 to +0.4 eV for Fe and +0.2 to +0.9 eV for Co (at most 0.3%), and no other element was tested. A distance between such a line and another element's has that error too, and shifts between like compounds should be surer. On the molecules by which we chose the PAW files, r²SCAN's shifts differed on average from those of all-electron PySCF, whose whole core relaxes, by 0.04 eV for Hf (2%; 3 molecules; 0.25 eV in the final-state part alone), 0.08 eV for Br (3%; 4 molecules; 0.01 eV in the final-state part alone), 0.03 eV for F (3%; 8 molecules; 0.01 eV in the final-state part alone), 0.04 eV for N (1%; 8 molecules; 0.02 eV in the final-state part alone) and 0.18 eV for Si (7%; 6 molecules; 0.11 eV in the final-state part alone). In tests on a few insulators and semiconductors, a line moved by 0.03 eV on average and 0.16 at most with the holes twice as far apart, at the same coverage (21 holes, in PBEsol); by 0.03 eV on average and 0.10 at most with a thicker slab (9 holes, in PBEsol); by 0.01 eV on average and 0.08 at most with a finer k-mesh (15 holes, in PBEsol); by 0.03 eV on average and 0.13 at most with a cutoff of 600 eV and exact projectors (9 holes, in r²SCAN). Between our thin slabs of one compound, the distance of the substrate's own lines from each other varies by up to about 0.4 eV (0.7 in SrTiO₃). No shift of a surface species from a free molecule was checked against measurements, and such a one also has the error of the face's vacuum level. The lines are for this coverage, and include the field of the species in the other cells. In three PBEsol tests outside metals, a quarter of the coverage moved a line by 0.14 to 0.37 eV, or 14 to 27% of the species' change to the vacuum level. A line also depends on its structure: bonds 0.02 Å shorter moved one molecule's Hf 4f by 0.22 eV.", "substrate": {"about": "Its own lines are of a hole on one atom near the clean slab's middle, which is only 4 Å under its outermost atoms, moved by their initial-state shifts to the mean of that element's atoms there.", "binding_energy_eV": {"Si 2p3/2": {"r²SCAN": 106.79, "HSE06": 106.86, "PBEsol": 106.63}, "N 1s": {"r²SCAN": 402.71, "HSE06": 402.8, "PBEsol": 402.81}}, "standard_deviation_of_those_atoms'_levels_in_r²SCAN_eV": {"Si": 0.01, "N": 0.11}, "electronic_permittivity_in_the_slab's_middle_in_r²SCAN": 4.0, "change_of_the_vacuum_level_from_the_clean_face's_in_r²SCAN_eV": 0.39}, "lines": [{"line": "Hf 4f7/2", "atom": "Hf1", "which_is": "Hf in HfBr4, bonded to 4 Br, and to F of the surface", "atoms_like_it_with_itself": 1, "bond_lengths_ang": {"Br": [2.45, 2.46, 2.46, 2.49], "surface F": [2.48]}, "height_over_the_clean_face's_outermost_heavy_atom_ang": 2.5, "binding_energy_eV": {"r²SCAN": 22.87, "HSE06": 22.88, "PBEsol": 22.46}, "shifts": [{"from": "free HfBr4's Hf bonded to 4 Br", "eV": {"r²SCAN": -1.01, "HSE06": -1.0, "PBEsol": -1.03}, "initial-state_part_in_r²SCAN_eV": -0.19, "final-state_part_in_r²SCAN_eV": -0.82}], "in_r²SCAN": {"bader_charge_without_and_with_the_hole_e": [2.21, 2.1], "species'_gain_of_bader_electrons_with_the_hole": 0.08, "correction_for_the_hole's_images_already_included_eV": 2.52}}, {"line": "Br 3d5/2", "atom": "Br2", "which_is": "Br in HfBr4, bonded to Hf", "atoms_like_it_with_itself": 4, "bond_lengths_ang": {"Hf": [2.46]}, "height_over_the_clean_face's_outermost_heavy_atom_ang": 2.1, "binding_energy_eV": {"r²SCAN": 74.87, "HSE06": 74.88, "PBEsol": 74.86}, "shifts": [{"from": "free HfBr4's Br bonded to Hf", "eV": {"r²SCAN": -1.31, "HSE06": -1.32, "PBEsol": -1.32}, "initial-state_part_in_r²SCAN_eV": -0.45, "final-state_part_in_r²SCAN_eV": -0.86}], "in_r²SCAN": {"bader_charge_without_and_with_the_hole_e": [-0.53, 0.14], "species'_gain_of_bader_electrons_with_the_hole": 0.06, "range_of_the_like_atoms'_initial-state_shifts_from_this_one_eV": [-0.07, 0.16], "correction_for_the_hole's_images_already_included_eV": 2.48}}, {"line": "F 1s", "atom": "F3", "which_is": "surface F bonded to Si, and to Hf of the species", "atoms_like_it_with_itself": 1, "bond_lengths_ang": {"Si": [1.63], "species Hf": [2.48]}, "height_over_the_clean_face's_outermost_heavy_atom_ang": 0.0, "binding_energy_eV": {"r²SCAN": 692.33, "HSE06": 692.26, "PBEsol": 692.16}, "in_r²SCAN": {"bader_charge_without_and_with_the_hole_e": [-0.88, -0.09], "correction_for_the_hole's_images_already_included_eV": 2.24}}], "agreement_of_the_functionals": {"shifts_whose_sign_they_agree_on": 2, "shifts_whose_sign_they_disagree_on": 0, "their_mean_span": "0.02 eV, or 2% of the shifts' mean size"}, "clean_face's_top_atoms'_binding_energies_in_r²SCAN_eV": ["F bonded to Si, 0.0 Å deep: 691.83"], "structure": {"about": "In Å, with z along the outward normal. The atoms with lines are numbered, and the rest of the species and the slab's nearest atoms follow.", "cell_ang": [[13.158, 0.0, 0.0], [-6.579, 11.395, 0.0], [0.0, 0.0, 24.0]], "atoms": ["Hf1 0.00 0.00 0.00", "Br2 2.04 -1.31 -0.41", "F3 -0.16 -0.29 -2.46", "Br 0.21 0.46 2.39", "Br -0.09 2.34 -0.85", "Br -2.09 -1.30 -0.06", "Si -0.62 -1.11 -3.79", "H 1.51 1.46 -2.97", "N -2.30 -1.31 -3.63", "N 0.13 -2.62 -3.80", "N -0.11 -0.28 -5.21", "H -1.96 1.74 -2.93", "N 1.95 1.05 -3.79", "H 0.15 -3.14 -2.94", "H 0.13 4.45 -2.94", "N -2.37 1.43 -3.80", "Si 0.93 1.10 -5.18", "F 2.29 3.84 -2.50", "F -2.46 3.89 -2.50", "F 2.26 -3.82 -2.51", "F 4.18 0.09 -2.51", "F -2.44 -3.72 -2.50", "Si -3.35 0.04 -3.77", "F -4.31 0.01 -2.50"]}, "run_times": ["the ground state of a slab in VASP, in PBEsol and then r²SCAN and then HSE06, with its answer to a field (146 atoms): 2,356 s on 16 vCPUs (AMD EPYC).", "a core hole of a slab in VASP, in PBEsol and then r²SCAN and then HSE06, 3 runs (146 atoms): 1,130 to 1,302 s each on 16 vCPUs (AMD EPYC)."]}